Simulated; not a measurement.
{"formula": "HgIBr3", "space_group": "C2/m", "property": "relaxed structure and formation energy", "method": {"name": "r²SCAN+rVV10", "program": "dft", "known_error": "On crystals of molecules or chains in our tests, it missed measured formation enthalpies by 0.07 eV per atom and volumes by 3% on average. Its competing phases and elements may have used any of our builds. Put on one zero, their energies agreed within 0.13 meV per atom in nine of ten, but about one magnetic run in fifty ended in another state."}, "notes": ["The values with spin–orbit coupling rest on a further run, with no atom moved. All the others leave it out.", "The hull is built from a list of measured and predicted phases of these elements, in the same method. Most of those were relaxed by a learned potential and then loosely by DFT, which in a few left the potential's cell as it was.", "A label such as Br1 counts that element's sites, in the structure's order.", "Our list of phases has no other structure of this formula, so none was compared.", "Its two gaps alone don't show whether spin–orbit coupling has inverted the bands."], "caution": "Some of these results are doubtful; see the notes after them.", "values": {"formation_energy_eV_per_atom": -0.254, "energy_above_hull_meV_per_atom": 100, "cohesive_energy_eV_per_atom": 1.58, "band_gap_eV": 0.0, "states_at_fermi_level_per_eV_per_atom": 0.11, "unenhanced_sommerfeld_coefficient_mJ_per_K2_per_mol_of_atoms": 0.25, "density_g_per_cm3": 4.96, "volume_Å3_per_atom": 37.95, "magnetic_order": "none", "formation_energy_with_spin_orbit_eV_per_atom": -0.257, "band_gap_with_spin_orbit_eV": 0.1, "dimensions_of_bonding": 1, "is_polar": false, "nearest_neighbours_Å": {"Hg–Br": 2.45, "I–Br": 2.72}, "neighbours": {"Hg": "5 Br (2 at 2.45 to 2.47 and 3 at 3.24 to 3.25 Å, the nearest two 178° apart)", "I": "2 Br at 2.72 Å (145° apart)", "Br1": "2 Hg at 2.45 and 3.24 Å (95° apart)", "Br2": "2 I at 2.72 Å (145° apart)", "Br3": "3 Hg (1 at 2.47 and 2 at 3.25 Å)"}, "lowest_mixture_of_other_formulas": [{"formula": "HgBr2", "space_group": "Cmc2_1", "share_of_atoms": 0.6, "formation_energy_eV_per_atom": -0.542, "structure_is_from": "the Materials Project"}, {"formula": "IBr", "space_group": "Cmcm", "share_of_atoms": 0.4, "formation_energy_eV_per_atom": -0.07, "structure_is_from": "the Materials Project"}], "energy_above_that_mixture_meV_per_atom": 100}, "structure": {"cell": {"a": 15.092, "b": 5.179, "c": 12.082, "beta": 126.51}, "sites": [["Hg", "4i", 0.1302, 0, 0.4797], ["I", "4i", 0.3639, 0, 0.9949], ["Br", "4i", 0.07, 0, 0.6963], ["Br", "4i", 0.1505, 0, 0.0819], ["Br", "4i", 0.333, 0, 0.6506]], "relaxed_in": "r²SCAN+rVV10", "before_relaxation": {"source": "a calculated one from the Alexandria database", "space_group": "C2/m", "cell": {"a": 15.104, "b": 5.243, "c": 14.693, "beta": 119.66}, "sites": [["Hg", "4i", 0.1298, 0, 0.4833], ["I", "4i", 0.3256, 0, 0.9297], ["Br", "4i", 0.051, 0, 0.6557], ["Br", "4i", 0.1634, 0, 0.1166], ["Br", "4i", 0.313, 0, 0.621]]}}, "notes_on_the_results": {"notes": ["DFT reaches this structure both by itself and after a learned potential has taken the relaxation's first steps. No distortion of lower symmetry was looked for, except any that an order of spins or orbitals brings, so the crystal may be unstable against one.", "The states at the Fermi level are averaged over about 0.1 eV. Its bands overlap so little that this average may be what gives it most of them, so they and the Sommerfeld coefficient are only rough.", "The crystal's relaxation moved far from the starting structure.", "Through its 5 Br, Hg shares edges with 3 Hg, and corners with 2 Hg (Hg–Br–Hg 106°). That count leaves out I.", "The strongest bonds, judged by their lengths, form chains and separate HgBr₂ groups, and the shortest contact between those is Hg–Br at 3.24 Å. That joins two of one kind of part, and not parts of different kinds.", "The formation energy is relative to solid Hg, solid I₂ and solid Br₂.", "No lower state came from starting with parallel spins.", "Any gap is under 0.05 eV, as the valence and conduction bands touch or nearly do. They are at most 0.01 eV apart.", "Its bands, in r²SCAN+rVV10, touch or overlap only slightly, and that functional can close a real gap."]}, "run_times": {"relaxation_and_ground_state": ["The learned potential PET-MAD, first guess at the structure, which DFT may not use (10 atoms): 20 s on 4 vCPUs (AMD EPYC).", "r²SCAN+rVV10 single point, 3 runs (10 atoms): from 16 s (48 k-points, light settings) to 39 s (24 k-points, spin-polarised) on 4 vCPUs (Intel Xeon), summing to 86 s.", "r²SCAN+rVV10 single point, 3 runs (10 atoms): from 7 s (160 k-points) to 18 s (48 k-points, spin-polarised, light settings) on 16 vCPUs, summing to 36 s.", "r²SCAN+rVV10 relaxation, 4 runs (10 atoms): from 13 s (24 k-points, 9 steps) to 26 s (240 k-points, 5 steps) on 16 vCPUs (Intel Xeon), summing to 70 s.", "r²SCAN+rVV10 single point with band energies, 3 runs (10 atoms, 144 k-points): from 12 s (bands at 16 k-points) to 36 s (bands at 184 k-points) on 16 vCPUs, summing to 60 s.", "r²SCAN+rVV10 single point with density of states (10 atoms, 60 k-points, 480-point k-mesh for the density of states): 31 s on 16 vCPUs (Intel Xeon).", "r²SCAN+rVV10+SOC single point with density of states (10 atoms, 60 k-points, 480-point k-mesh for the density of states): 5.5 min on 16 vCPUs (Intel Xeon).", "r²SCAN+rVV10+SOC single point with band energies, 2 runs (10 atoms, 60 k-points): 24 s (bands at 10 k-points) and 2.4 min (with a search for the band edges over many further k-points) on 16 vCPUs (Intel Xeon).", "Together these used 3.2 vCPU-hours."]}}